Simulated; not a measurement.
{"material": "amorphous SiO₂/largely crystalline HfO₂ with an oxide layer of 50% P and 50% Yb, at 3.6×10¹⁴ cations/cm²", "family": "thinner and thicker dipole layers between amorphous silica and largely crystalline hafnia", "design": {"dopant": "P", "codopant": "Yb", "share": 50, "cations": 4}, "added_cations_1e14_per_cm2": {"P": 1.81, "Yb": 1.81}, "method": "Learned potentials made this structure. NEP89 quenched the two films, and PET-MAD relaxed them, and then, with every mass set to 25 u, melted the middle of the stack at 5000 K, held it at 3200 K for 4.5 ps, cooled it to 1400 K in 9 ps and then to 100 K, and relaxed it. r²SCAN in VASP at 420 eV (PAW, Γ point, dipole correction) then relaxed it for up to 12 steps, towards 0.12 eV/Å. Atoms tagged 0 stayed where the potentials put them, and those tagged 2 moved as one body. A threshold shift is the vacuum step of a blank, which is the same stack with a layer of HfO₂, less this stack's. The learned potential is poor for open 4f shells, so it melted Lu in place of Yb, and only the DFT relaxation tells the two apart. There Yb is trivalent, with its 4f electrons held in the core, so their levels are left out of the gap. In trials with P alone, at eight cations a cell, no chain of bonds joined the silica to the hafnia in 3 of 16 cells. The shift of such a cell is that of two separate faces with the oxide between them, and not of a bonded gate stack. Our DFT code has no PAW file of Eu, Gd or Yb with 4f in the core, so VASP calculated these cells. The undoped ones are our DFT code's. The blank's layer has as many cations as this one. What HSE06 adds to the blank is taken from a blank with eight. No cell was tested for whether bonds still join the silica to the hafnia.", "check_against_measurements": "At this dose the method failed its check. With La, Al and Y, mean shifts from the blank were 0.165 V off, where predicting no shift gives 0.166, though the three came out in the measured order. From the stack with no layer, which wasn't the check's zero, they were 0.05 V off. The measured values were interpolated or scaled from other doses, and the other elements and quantities are unchecked at this one. No measured shift was compared for P. No measured shift was compared for Yb.", "limits": "There is no silicon channel, gate metal or fixed charge, and the layer was put at the interface by hand. The potentials have no explicit long-range electrostatics. PET-MAD's energies favour large dipoles more than r²SCAN's do, so it probably exaggerates differences between layers. The slab's free faces can set its gap. The melt's height is fixed by an assumed volume for each oxide, which the added thickness mostly repeats.", "note": "This is one small glass. Its step scatters from glass to glass by 0.6 to 1.2 V, depending on the layer, so only the mean of many is a prediction. A state's shares are of its weight inside VASP's PAW spheres, and another division would give other shares.", "zero_of_the_shifts": "The blank only adds HfO₂ to HfO₂, which should shift nothing, yet its vacuum step lies 0.21 ± 0.05 V from that of the stack with no layer, for an unknown cause. So the zero of these shifts is unsure by about that much, and those from the blank were mostly more negative than the measured ones. This layer's mean shift is negative from the blank and positive from the stack with no layer, so the calculation doesn't show which way it moves a threshold.", "threshold_shift_of_all_cells_V": {"mean": -0.205, "standard_error": 0.078, "cells": 126, "mean_from_the_stack_with_no_layer": 0.014}, "r2SCAN": {"vacuum_step_hafnia_less_silica_eV": -1.442, "slab_gap_eV": 4.07, "highest_filled_state_shares": {"Si": 0.01, "O": 0.89, "Hf": 0.01, "Yb": 0.09, "P": 0.0}, "lowest_empty_state_shares": {"Si": 0.0, "O": 0.15, "Hf": 0.85, "Yb": 0.0, "P": 0.0}, "threshold_shift_V": 0.121, "largest_force_left_eV_per_angstrom": 0.112, "dopants": {"P": {"effective_coordination_number": 3.91, "oxygen_bond_angstrom": 1.528, "share_of_its_oxygens_on_Si": 0.62, "share_of_its_oxygens_on_Hf": 0.38}, "Yb": {"effective_coordination_number": 4.56, "oxygen_bond_angstrom": 2.129, "share_of_its_oxygens_on_Si": 0.7, "share_of_its_oxygens_on_Hf": 0.4}}, "Si_O_Si_bridges": 39, "oxygens_on_one_Si": 18, "O_O_bonds": 0}, "structure_from_the_learned_potentials": {"cell_angstrom": [10.5, 10.5, 28.0], "elements": "Si Si O O O O Si Si O Si Si Si O O Si O O O O O Si Si Si O Si Si O O Si Si O Si O O O O O Si Si O O O O O O O O O O O Si O Si O O O Si O O O Si O O O O O O O O Si Si O O O O O Hf Hf Hf O O O Hf O O O O O Hf O Hf O Hf O O O O Hf O O Hf O Hf Hf Hf O O Hf Hf O Hf O O O O O Hf O O O O O Hf Hf Hf O Hf O Hf O O O O O O Hf O O O O O Hf O Hf O Yb O O O O O Yb P O O P", "tags": "111011101000100000101010100111110001000011100110010010100101111001100101112111111212122221212121122212221112112222121112212121122211112222221121111111111111", "positions_angstrom": [[8.188, 0.85, 13.669], [8.464, 0.83, 9.154], [2.096, 5.785, 9.501], [2.651, 1.291, 7.16], [4.553, 0.3, 11.085], [4.826, 4.883, 15.045], [3.712, 9.769, 10.254], [8.625, 1.405, 6.051], [6.903, 7.86, 10.046], [2.862, 2.906, 7.091], [1.826, 6.92, 8.444], [10.411, 3.842, 6.001], [2.998, 4.291, 11.215], [6.499, 3.457, 7.324], [7.624, 4.631, 7.368], [4.256, 3.054, 6.169], [7.015, 5.874, 6.544], [8.949, 10.359, 5.628], [4.729, 5.806, 9.733], [7.37, 8.236, 5.502], [6.301, 4.302, 15.204], [3.783, 0.12, 7.198], [3.388, 4.807, 9.709], [3.461, 9.398, 6.167], [5.473, 7.083, 10.523], [7.291, 8.768, 8.709], [8.755, 1.414, 7.694], [0.611, 10.383, 13.952], [7.387, 5.593, 12.471], [7.422, 3.716, 10.071], [7.854, 4.376, 11.505], [10.11, 6.431, 13.224], [2.096, 7.242, 5.297], [6.136, 8.044, 7.819], [7.091, 1.838, 5.565], [6.047, 6.381, 11.926], [9.135, 4.276, 6.914], [0.604, 6.722, 5.785], [6.324, 7.329, 6.355], [3.176, 3.6, 8.549], [1.634, 9.623, 16.145], [7.727, 0.004, 14.997], [8.229, 2.222, 9.979], [7.843, 4.937, 8.932], [9.776, 2.42, 5.419], [4.291, 8.238, 10.602], [1.1, 8.249, 9.185], [1.421, 3.504, 6.584], [3.222, 7.095, 7.62], [8.642, 6.608, 12.532], [3.409, 7.758, 6.142], [8.639, 8.682, 7.75], [2.168, 5.083, 12.456], [4.869, 7.239, 5.633], [2.11, 10.18, 10.491], [10.0, 7.893, 5.52], [8.78, 8.806, 6.101], [0.312, 9.036, 11.669], [7.026, 10.352, 8.956], [5.884, 3.294, 10.214], [0.742, 0.324, 15.571], [3.183, 6.266, 12.952], [9.148, 1.974, 14.419], [5.224, 0.85, 6.973], [3.758, 9.966, 8.659], [7.103, 1.365, 12.665], [1.798, 3.977, 13.534], [0.204, 5.249, 5.164], [0.657, 6.54, 7.402], [0.683, 9.523, 10.109], [5.748, 2.313, 6.452], [9.835, 10.434, 9.676], [3.376, 0.844, 18.283], [3.114, 7.698, 18.556], [7.911, 2.46, 22.83], [6.958, 7.962, 17.306], [2.626, 5.785, 17.697], [5.622, 4.403, 18.45], [8.264, 7.523, 18.804], [2.538, 6.71, 15.954], [10.048, 5.531, 14.509], [2.661, 5.965, 22.824], [6.236, 9.431, 15.902], [10.352, 2.463, 22.773], [1.016, 2.385, 18.927], [7.913, 5.959, 22.826], [2.654, 9.464, 22.828], [10.306, 7.716, 20.817], [9.057, 7.712, 22.403], [3.628, 3.958, 18.268], [6.47, 9.46, 21.303], [9.176, 5.885, 18.368], [9.058, 0.709, 22.405], [8.819, 2.018, 18.475], [7.583, 4.207, 21.014], [1.203, 5.64, 19.107], [9.936, 0.464, 16.585], [3.804, 0.712, 22.403], [5.056, 0.71, 20.819], [7.586, 0.708, 21.017], [2.483, 2.527, 17.436], [5.057, 7.71, 20.816], [3.804, 7.713, 22.4], [3.807, 4.212, 22.405], [10.011, 0.471, 18.787], [4.684, 9.375, 17.366], [4.694, 6.05, 17.568], [1.221, 5.965, 21.297], [8.301, 1.842, 16.473], [6.528, 6.148, 19.241], [6.471, 5.959, 21.302], [7.584, 7.712, 21.015], [5.056, 4.211, 20.82], [10.308, 0.712, 20.818], [9.019, 9.315, 18.768], [10.353, 5.964, 22.77], [10.253, 4.205, 18.408], [6.738, 4.301, 16.778], [1.464, 1.758, 15.736], [2.334, 7.716, 21.009], [2.336, 0.715, 21.012], [1.205, 9.77, 19.118], [6.47, 2.458, 21.303], [4.005, 6.615, 14.67], [1.218, 9.465, 21.298], [10.303, 8.049, 13.791], [5.393, 0.659, 18.66], [10.348, 9.465, 22.773], [1.221, 2.464, 21.3], [2.659, 2.464, 22.829], [6.708, 0.69, 17.186], [8.987, 10.128, 12.821], [6.345, 2.597, 15.069], [6.053, 2.512, 19.133], [5.095, 9.46, 22.771], [9.058, 4.209, 22.401], [5.101, 2.46, 22.777], [5.103, 5.964, 22.776], [7.906, 9.461, 22.836], [2.335, 4.214, 21.014], [1.359, 4.233, 16.928], [5.171, 7.725, 18.591], [10.307, 4.21, 20.815], [2.619, 9.469, 17.798], [5.037, 0.371, 14.978], [0.27, 3.653, 14.9], [5.342, 8.054, 14.829], [7.152, 4.94, 13.978], [4.136, 2.365, 16.164], [9.416, 3.52, 16.636], [0.759, 5.966, 12.158], [5.367, 1.985, 11.759], [10.303, 9.389, 13.061], [4.348, 2.361, 13.608], [6.237, 9.419, 19.315], [4.874, 1.874, 14.924]]}, "structure_after_r2SCAN": {"cell_angstrom": [10.5, 10.5, 28.0], "elements": "Si Si O O O O Si Si O Si Si Si O O Si O O O O O Si Si Si O Si Si O O Si Si O Si O O O O O Si Si O O O O O O O O O O O Si O Si O O O Si O O O Si O O O O O O O O Si Si O O O O O Hf Hf Hf O O O Hf O O O O O Hf O Hf O Hf O O O O Hf O O Hf O Hf Hf Hf O O Hf Hf O Hf O O O O O Hf O O O O O Hf Hf Hf O Hf O Hf O O O O O O Hf O O O O O Hf O Hf O Yb O O O O O Yb P O O P", "tags": "111011101000100000101010100111110001000011100110010010100101111001100101112111111212122221212121122212221112112222121112212121122211112222221121111111111111", "positions_angstrom": [[8.077, 0.712, 13.499], [8.46, 0.83, 9.151], [2.106, 5.793, 9.508], [2.651, 1.291, 7.16], [4.535, 0.286, 11.062], [4.725, 4.738, 14.882], [3.69, 9.749, 10.247], [8.625, 1.405, 6.051], [6.892, 7.852, 10.043], [2.862, 2.906, 7.091], [1.826, 6.92, 8.444], [10.411, 3.842, 6.001], [2.987, 4.225, 11.166], [6.499, 3.457, 7.324], [7.624, 4.631, 7.368], [4.256, 3.054, 6.169], [7.015, 5.874, 6.544], [8.949, 10.359, 5.628], [4.727, 5.804, 9.699], [7.37, 8.236, 5.502], [6.198, 4.159, 15.093], [3.783, 0.12, 7.198], [3.398, 4.802, 9.686], [3.461, 9.398, 6.167], [5.454, 7.08, 10.503], [7.291, 8.768, 8.709], [8.755, 1.414, 7.694], [0.517, 10.294, 13.778], [7.307, 5.536, 12.441], [7.395, 3.693, 10.02], [7.75, 4.311, 11.487], [10.039, 6.333, 13.153], [2.096, 7.242, 5.297], [6.136, 8.044, 7.819], [7.091, 1.838, 5.565], [5.987, 6.35, 11.909], [9.135, 4.276, 6.914], [0.604, 6.722, 5.785], [6.324, 7.329, 6.355], [3.176, 3.6, 8.549], [1.555, 9.47, 15.94], [7.61, -0.158, 14.809], [8.232, 2.227, 9.962], [7.843, 4.937, 8.932], [9.776, 2.42, 5.419], [4.266, 8.222, 10.587], [1.113, 8.268, 9.124], [1.421, 3.504, 6.584], [3.222, 7.095, 7.62], [8.57, 6.538, 12.486], [3.409, 7.758, 6.142], [8.639, 8.682, 7.75], [2.087, 5.006, 12.361], [4.869, 7.239, 5.633], [2.09, 10.157, 10.502], [10.0, 7.893, 5.52], [8.78, 8.806, 6.101], [0.258, 8.915, 11.56], [7.026, 10.352, 8.956], [5.848, 3.278, 10.075], [0.656, 0.177, 15.398], [3.076, 6.219, 12.829], [9.04, 1.819, 14.268], [5.224, 0.85, 6.973], [3.758, 9.966, 8.659], [7.009, 1.269, 12.501], [1.723, 3.906, 13.448], [0.204, 5.249, 5.164], [0.657, 6.54, 7.402], [0.675, 9.516, 10.06], [5.748, 2.313, 6.452], [9.843, 10.449, 9.653], [3.249, 0.622, 18.062], [3.029, 7.495, 18.37], [7.8, 2.235, 22.601], [6.843, 7.765, 17.088], [2.518, 5.597, 17.51], [5.466, 4.178, 18.306], [8.14, 7.301, 18.583], [2.445, 6.598, 15.817], [9.989, 5.43, 14.438], [2.55, 5.74, 22.595], [6.14, 9.26, 15.72], [10.241, 2.238, 22.544], [0.901, 2.184, 18.736], [7.802, 5.734, 22.596], [2.543, 9.239, 22.599], [10.195, 7.491, 20.587], [8.946, 7.487, 22.174], [3.484, 3.767, 18.125], [6.359, 9.235, 21.074], [9.075, 5.674, 18.201], [8.947, 0.484, 22.176], [8.686, 1.74, 18.288], [7.472, 3.982, 20.784], [1.106, 5.446, 18.918], [9.842, 0.279, 16.397], [3.693, 0.486, 22.174], [4.945, 0.485, 20.589], [7.474, 0.483, 20.788], [2.379, 2.335, 17.276], [4.946, 7.484, 20.587], [3.693, 7.488, 22.171], [3.696, 3.987, 22.176], [9.904, 0.227, 18.572], [4.576, 9.168, 17.163], [4.575, 5.821, 17.391], [1.11, 5.74, 21.068], [8.188, 1.659, 16.315], [6.414, 5.936, 19.028], [6.36, 5.734, 21.073], [7.473, 7.486, 20.786], [4.945, 3.985, 20.591], [10.197, 0.486, 20.588], [8.908, 9.084, 18.576], [10.242, 5.739, 22.541], [10.172, 4.02, 18.235], [6.617, 4.106, 16.666], [1.364, 1.614, 15.58], [2.223, 7.49, 20.78], [2.225, 0.489, 20.782], [1.105, 9.544, 18.893], [6.359, 2.232, 21.074], [3.911, 6.477, 14.537], [1.107, 9.24, 21.069], [10.234, 7.959, 13.693], [5.271, 0.436, 18.446], [10.237, 9.24, 22.543], [1.11, 2.238, 21.071], [2.548, 2.239, 22.6], [6.603, 0.482, 17.005], [8.896, 9.987, 12.664], [6.238, 2.452, 14.916], [5.922, 2.284, 18.929], [4.984, 9.235, 22.542], [8.947, 3.984, 22.171], [4.99, 2.235, 22.548], [4.992, 5.739, 22.547], [7.795, 9.235, 22.607], [2.224, 3.988, 20.784], [1.265, 4.049, 16.752], [5.066, 7.511, 18.368], [10.196, 3.984, 20.586], [2.523, 9.246, 17.583], [4.936, 0.225, 14.844], [0.161, 3.501, 14.764], [5.227, 7.913, 14.654], [7.088, 4.855, 13.932], [4.067, 2.213, 16.064], [9.309, 3.326, 16.495], [0.663, 5.863, 12.064], [5.266, 2.025, 11.666], [10.22, 9.274, 12.927], [4.2, 2.227, 13.52], [6.116, 9.2, 19.097], [4.771, 1.724, 14.803]]}, "run_times": ["melt and quench of 2 cells with the learned potential PET-MAD, 64 runs (156 atoms): 1,892 to 5,159 s each on 4 vCPUs (AMD EPYC, Intel Xeon).", "r²SCAN relaxation in VASP, 128 runs (156 atoms): 728 to 9,802 s each on 16 vCPUs (AMD EPYC, Intel Xeon).", "HSE06 single point in VASP, 4 runs (156 atoms): 1,035 to 1,265 s each on 16 vCPUs (AMD EPYC, Intel Xeon)."]}